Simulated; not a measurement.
{"formula": "TbNiSb", "space_group": "F-43m", "property": "piezoelectric response", "method": {"name": "r²SCAN, from the Berry phases and stresses of strained cells, the Born charges and the vibrations at Γ, at 0 K", "program": "our DFT code", "known_error": "In our tests of r²SCAN on three crystals like wurtzite, d₃₃ was 2 to 20% from the measured one, and a soft crystal's coefficients, or those whose electrons' and atoms' parts largely cancel, can be much further off; none of those tests used our PAW files with 4f in the core."}, "notes": ["The coefficients are the independent ones of one domain, in Voigt's notation, with x along a and y in the plane of a and b. e is for a held strain, and d for a free crystal. Both change sign in the inverted crystal.", "The values leave out spin–orbit coupling.", "The remaining notes are on the crystal's structure and ground state.", "Tb is calculated as trivalent, with its 4f electrons held in the core, so their moment and levels are left out. Its PAW file is pslibrary's, regenerated with an added f projector that was set by agreement with VASP.", "The ground state's values with spin–orbit coupling are our DFT code's without it, plus the changes that VASP finds in r²SCAN, since our DFT code can't add it with our PAW files that hold 4f electrons in the core."], "caution": "Some of these results are doubtful; see the notes after them.", "values": {"largest_longitudinal_e_C_per_m2": 0.42, "largest_longitudinal_d_pC_per_N": 4.2, "largest_shear_d_pC_per_N": 7.2, "size_of_hydrostatic_d_pC_per_N": 0.0, "largest_longitudinal_g_mV_m_per_N": 23.2, "largest_thickness_coupling_k2_percent": 0.6, "largest_shear_thickness_coupling_k2_percent": 1.5, "largest_clamped_film_e31f_C_per_m2": 0.46, "largest_harvesting_figure_GPa": 1.2, "e_C_per_m2": {"e14": 0.36}, "d_pC_per_N": {"d14": 7.2}, "elastic_constants_GPa": {"C11": 210, "C12": 44.7, "C44": 50.7}}, "structure": {"cell": {"a": 6.333}, "sites": [["Tb", "4a", 0, 0, 0], ["Ni", "4c", 0.25, 0.25, 0.25], ["Sb", "4b", 0.5, 0.5, 0.5]], "relaxed_in": "r²SCAN", "starting_structure": "a measured one from the Crystallography Open Database"}, "ground_state": {"method": "r²SCAN", "program": "our DFT code", "energy_above_hull_meV_per_atom": 0, "magnetic_order_without_4f_moments": "none"}, "notes_on_the_results": {"notes": ["The longitudinal e is largest in size along [111], at +0.42 C/m². Of that, −0.01 comes from the electrons with the atoms held, and +0.43 from the atoms' shifts, to which the vibration at 172 cm⁻¹ (72% Ni and 28% Tb, by kinetic energy) gives +0.44.", "A plate's most nearly longitudinal thickness vibration has a coupling k² of up to 0.6%, with the plate's normal along [111]. Along it, the static permittivity with the cell held is 19.9, and the stiffness against stretching is 167 GPa. A shear thickness vibration's k² is up to 1.5%, with the normal along [110]. Its motion is along (x, y, z) = (0.00, 0.00, 1.00), with an e of 0.36 C/m² in size and a stiffness at zero field of 50.7 GPa. The static permittivity along that normal is 19.9.", "In a film that its substrate holds in the plane, the transverse coefficient e₃₁,f, which is the charge on its faces for a stretch in the plane, is up to 0.46 C/m² in size, with the film's normal along (x, y, z) = (0.40, 0.40, 0.83). With that normal, e₃₁,f is −0.46 C/m² for a stretch along (x, y, z) = (0.71, −0.71, 0.00), against −0.11 for one across that. Of the −0.46, +0.01 comes from the electrons with the atoms held, and −0.47 from the atoms' shifts, to which the vibration at 172 cm⁻¹ (72% Ni and 28% Tb, by kinetic energy) gives −0.48. The harvesting figure e₃₁,f²/ε is up to 1.2 GPa, with the normal along (x, y, z) = (0.39, 0.39, 0.83), where the film's relative permittivity is 20.1.", "In size, the largest longitudinal d is 4.2 pC/N, along [111]. The largest voltage coefficient g of a plate with electrodes on its faces, which is d over the free crystal's permittivity, both along its normal, is 23.2 mV m/N, along [111]. The largest shear coefficient of any cut is 7.2 pC/N in size, with the field along [001], and the shear in the plane normal to the field. The crystal isn't polar, so an equal pressure on all sides gives no polarisation.", "A run warned that its k-mesh is coarse for the Berry phase, since the states at two neighbouring points overlap by only 0.76. So e and the figures that follow from it may be off, by an amount that we haven't tested.", "The remaining notes are on the crystal's structure and ground state.", "Learned potentials relaxed some other structures of this formula and put them higher, and DFT didn't calculate them, so one may still be lower.", "Without spin–orbit coupling, a narrow gap in r²SCAN of a compound of Sb, Te, Hg or Tl can be too wide as well as too narrow."]}, "run_times": {"this_property": ["Our DFT code, r²SCAN DFPT Γ-point phonons, permittivity and Born charges with their ground state (3 atoms, 7×7×7 k-mesh, 10×10×10 non-uniform k-mesh for the field's response in a reduced basis): 3.6 min on 4 vCPUs (Intel Xeon).", "Our DFT code, r²SCAN single point with Berry-phase polarisation, 3 runs (3 atoms, 8×8×8 k-mesh): 5 to 15 s each on 4 vCPUs, summing to 34 s.", "Together these used 17 vCPU-minutes."]}}